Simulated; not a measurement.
{"formula": "HgAuSe", "space_group": "C2/m", "property": "refractive index and optical absorption", "method": {"name": "r²SCAN+rVV10 by independent particles, moved to HSE06's gap, without excitons, local fields, phonons or spin–orbit coupling", "program": "dft", "known_error": "In our tests on 54 crystals with direct gaps over 1.2 eV, it missed the refractive index measured below the gap by 3% on average, while Abbe numbers were about a quarter too high, and absorption near the edge was often only half the measured."}, "notes": ["Local fields would lower the index and the absorption most for light polarised perpendicular to its layers. In our tests on four layered semiconductors, that index less the one within the layers was 0.2 to 0.6 too high, so a large birefringence may be half the real one, and a small one many times too small or of the wrong sign. If p, d or f levels of Hg and Au form a band edge, spin–orbit coupling mixes them, which can shrink the spread between polarisations.", "The remaining notes are on the crystal's structure and ground state.", "The ground state's two gaps alone don't show whether spin–orbit coupling has inverted the bands.", "Without spin–orbit coupling, a narrow gap in r²SCAN+rVV10 of a compound of Sb, Te, Hg or Tl can be too wide as well as too narrow.", "With spin–orbit coupling a gap in r²SCAN+rVV10 is usually too narrow, unless the bands are inverted, so it needn't be nearer the real one than the gap without."], "caution": "Some of these results are doubtful; see the notes after them.", "structure": {"cell": {"a": 6.383, "b": 6.246, "c": 8.072, "beta": 111.84}, "sites": [["Hg", "4i", 0.111, 0, 0.3926], ["Au", "4e", 0.25, 0.25, 0], ["Se", "4i", 0.4081, 0, 0.2479]], "relaxed_in": "r²SCAN+rVV10", "starting_structure": "a calculated one from the Alexandria database"}, "values": {"refractive_index_at_long_wavelengths": 3.41, "electronic_permittivity": 11.6, "refractive_index_at_589_nm": 4.21, "refractive_index_at_589_nm_by_polarisation": {"along b": 3.39, "at 56° from a": 3.57, "at 34° from c": 5.39}, "birefringence_at_long_wavelengths": 0.86, "birefringence_at_589_nm": 1.999, "abbe_number": null, "onset_of_direct_absorption_at_1_per_μm_eV": 0.89, "onset_above_band_gap_eV": 0.11, "onset_of_direct_absorption_at_10_per_μm_eV": 2.13, "direct_absorption_at_589_nm_per_μm": 9.4, "efficiency_of_an_ideal_solar_cell_0.5_μm_thick_by_direct_absorption_percent": 22.4}, "ground_state": {"method": "r²SCAN+rVV10", "program": "dft", "energy_above_hull_meV_per_atom": 63, "magnetic_order": "none"}, "notes_on_the_results": {"notes": ["Every transition is moved up by 0.39 eV, which makes the least direct gap 0.87 eV, as in HSE06. The band gap in HSE06 is 0.78 eV, and without phonons nothing is absorbed between the two.", "The transition across r²SCAN+rVV10's least direct gap, at Γ, is allowed: its Kane energy 2|p|²/m is 1.70 eV, as a mean over polarisations.", "Some polarisation reaches 1 per μm at 0.87 eV, and at 1.90 eV all of them do, a spread of 1.03 eV. The first polarisation lies along b and the last at 47° from c, 90° apart.", "Up to 8 eV, the mean ε₂, smoothed by 0.1 eV, has a peak of 15 at 3.0 eV.", "Light of 589 nm lies above the direct gap, so the index there is the real part of a complex one, which we haven't tested and which can change fast with the wavelength. The mean index rises by 0.2564 from 656 to 486 nm, for an Abbe number of 12.6, which doesn't count, since the crystal absorbs at or near those wavelengths.", "Sunlight (AM1.5G) offers 55.7 mA/cm² above the band gap of 0.78 eV, of which a film 500 nm thick on a mirror, with no reflection at its front, absorbs 49.1 by direct transitions. With only the radiative loss of a perfect absorber with that gap, a film's efficiency would be 22.4%.", "Spin–orbit coupling, which is left out, narrows the least direct gap by 0.09 eV, and may move the onsets by as much.", "The onsets share the error of HSE06's gap. In our tests on 27 semiconductors to which it gave under 1 eV, HSE06 missed the measured gap by 0.2 eV on average.", "The remaining notes are on the crystal's structure and ground state.", "The crystal's relaxation began in space group P-1 with 6 atoms in the primitive cell, and ended within 0.03 Å of the higher symmetry of space group C2/m."]}, "run_times": {"this_property": ["HSE06 single point with band energies (6 atoms, 120 k-points, bands at 2 k-points): 46 s on 16 vCPUs (Intel Xeon).", "r²SCAN+rVV10 single point with independent-particle optics (6 atoms, 240 k-points, 120-point k-mesh for the optics, 83 bands, k·p interpolation between the k-points): 23 s on 16 vCPUs (Intel Xeon).", "r²SCAN+rVV10 single point with independent-particle optics (6 atoms, 240 k-points, 1 k-point for the optics, 9 empty bands): 17 s on 16 vCPUs (Intel Xeon).", "Together these used 23 vCPU-minutes."]}}